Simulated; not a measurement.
{"formula": "Cs3K3Te4Se2", "space_group": "P-62m", "property": "orbital make-up of the electronic states", "method": {"name": "r²SCAN+rVV10, with Löwdin's projections of the states", "program": "our DFT code", "known_error": "In our tests on 61 crystals, our DFT code and VASP agreed within 0.05 eV on a centre and 1 point on a share nine times in ten, but another choice of orbitals often changes a share by 10 to 60% of itself, and typically moves a centre by 0.1 eV, or by 0.3 for an early metal's d and 0.7 for a metal's p."}, "notes": ["Our DFT code projects the states on free atoms' orbitals, made orthogonal by Löwdin's method, and our own script averages over energy, so counts and shares are approximate.", "A shell's centre is the mean energy of the middle 80% of its filled states, over all its element's atoms, and its marks are the means around their 10% and 90% points. Its count includes its share of the bonds, so a formally empty shell has one too.", "Energies are from the valence-band top, and states are counted down to −17 eV. A shell may have gaps between its marks, so its centre is a mean and needn't be a level. Weight in a distant band can pull a mark far out, and the centre too.", "The shares of the highest filled and the lowest empty state are means over any states that are degenerate with them. Those within 0.3 eV can differ, since a flatter band nearby can outweigh that state.", "The rest of the states lies in shells that aren't named, such as most elements' outer s, or in no orbital, as between the atoms. Most metals' empty p shells aren't projected on, so their neighbours' counts and shares take in part of that weight.", "The empty d shell of Cs isn't projected on, so the other atoms' shares take in part of that weight.", "These states are calculated without spin–orbit coupling, which would split Cs 5p, Se 4p and Te 5p.", "The remaining notes are on the crystal's structure and ground state.", "Without spin–orbit coupling, a narrow gap in r²SCAN+rVV10 of a compound of Sb, Te, Hg or Tl can be too wide as well as too narrow.", "With spin–orbit coupling a gap in r²SCAN+rVV10 is usually too narrow, so it needn't be nearer the real one than the gap without."], "structure": {"cell": {"a": 9.761, "c": 6.493}, "sites": [["Cs", "3f", 0.2974, 0, 0], ["K", "3g", 0.6672, 0, 0.5], ["Te", "4h", "1/3", "2/3", 0.2179], ["Se", "2e", 0, 0, 0.3163]], "relaxed_in": "r²SCAN+rVV10", "starting_structure": "a calculated one from the Open Quantum Materials Database"}, "values": {"filled_shells": {"Cs 5p": {"electrons_per_atom": 6.0, "centre_eV": -8.38, "lower_mark_eV": -8.6, "upper_mark_eV": -8.2}, "K 3p": {"electrons_per_atom": 6.0, "centre_eV": -14.19, "lower_mark_eV": -14.3, "upper_mark_eV": -14.1}, "Te 5s": {"electrons_per_atom": 1.8, "centre_eV": -10.16, "lower_mark_eV": -11.4, "upper_mark_eV": -8.4}, "Te 5p": {"electrons_per_atom": 4.8, "centre_eV": -1.44, "lower_mark_eV": -3.6, "upper_mark_eV": -0.2}, "Se 4p": {"electrons_per_atom": 4.8, "centre_eV": -1.88, "lower_mark_eV": -4.3, "upper_mark_eV": -0.4}}, "shares_within_0.3_eV_of_the_valence_band_top_percent": {"Te 5p": 82, "Se 4p": 14, "the rest": 4}, "shares_within_0.3_eV_of_the_conduction_band_bottom_percent": {"Te 5p": 84, "Te 5s": 10, "the rest": 7}, "shares_of_the_highest_filled_state_percent": {"Te 5p": 96, "Se 4p": 1, "the rest": 3}, "shares_of_the_lowest_empty_state_percent": {"Te 5p": 77, "Te 5s": 12, "the rest": 11}}, "ground_state": {"method": "r²SCAN+rVV10", "program": "our DFT code", "energy_above_hull_meV_per_atom": 68, "magnetic_order": "none"}, "notes_on_the_results": {"notes": ["The highest energy at which Cs 5p holds most of the states is −8.06 eV, and the next band begins 4.20 eV above that. The highest energy at which K 3p holds most of the states is −14.16 eV, and the next band begins 0.55 eV above that."]}, "run_times": {"this_property": ["Our DFT code, r²SCAN+rVV10 single point with density of states (12 atoms, 80 k-points, 441-point k-mesh for the density of states): 43 s on 16 vCPUs (Intel Xeon)."]}}